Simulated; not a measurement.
{"formula": "CuAlSnSe4", "space_group": "Imma", "property": "refractive index and optical absorption", "method": {"name": "r²SCAN by independent particles, moved to HSE06's gap, without excitons, local fields, phonons or spin–orbit coupling", "program": "dft", "known_error": "In our tests on 54 crystals with direct gaps over 1.2 eV, it missed the refractive index measured below the gap by 3% on average, while Abbe numbers were about a quarter too high, and absorption near the edge was often only half the measured."}, "notes": ["The onsets share the error of HSE06's gap. In our tests on 80 compounds of Cu or Ag, HSE06 missed the measured gap by 0.35 eV on average, and was usually too narrow.", "The remaining notes are on the crystal's structure and ground state.", "r²SCAN puts Cu's and Ag's filled d levels too high, so such a compound's gap is typically 0.6 to 1.1 eV too narrow, and can close."], "caution": "Some of these results are doubtful; see the notes after them.", "structure": {"cell": {"a": 7.561, "b": 7.682, "c": 10.759}, "sites": [["Cu", "4e", 0, 0.25, 0.6335], ["Al", "4c", 0.25, 0.25, 0.25], ["Sn", "4a", 0, 0, 0], ["Se", "8h", 0, 0.0202, 0.2498], ["Se", "8i", 0.2485, 0.25, 0.4907]], "relaxed_in": "r²SCAN", "starting_structure": "a calculated one from the Alexandria database"}, "values": {"refractive_index_at_long_wavelengths": 3.16, "electronic_permittivity": 9.97, "refractive_index_at_589_nm": 3.04, "refractive_index_at_589_nm_by_polarisation": {"along a": 2.95, "along b": 3.06, "along c": 3.13}, "birefringence_at_long_wavelengths": 0.179, "birefringence_at_589_nm": 0.18, "abbe_number": null, "onset_of_direct_absorption_at_1_per_μm_eV": 0.89, "onset_above_band_gap_eV": 0.2, "onset_of_direct_absorption_at_10_per_μm_eV": 1.76, "direct_absorption_at_589_nm_per_μm": 13, "efficiency_of_an_ideal_solar_cell_0.5_μm_thick_by_direct_absorption_percent": 19.8}, "ground_state": {"method": "r²SCAN", "program": "dft", "energy_above_hull_meV_per_atom": 17, "magnetic_order": "none"}, "notes_on_the_results": {"notes": ["Every transition is moved up by 0.46 eV, which makes the least direct gap 0.87 eV, as in HSE06. The band gap in HSE06 is 0.70 eV, and without phonons nothing is absorbed between the two.", "The transition across r²SCAN's least direct gap, at Γ, is allowed: its Kane energy 2|p|²/m is 2.44 eV, as a mean over polarisations (3.5 along a, 0.00 along b and 3.8 along c). That is summed over the 2 transitions within about 0.03 eV of the lowest.", "Some polarisation reaches 1 per μm at 0.87 eV, and at 0.97 eV all of them do, a spread of 0.10 eV. By axis, it is first reached at 0.87 eV along a, 0.97 eV along b and 0.90 eV along c.", "Up to 8 eV, the mean ε₂, smoothed by 0.1 eV, has peaks of 4.4 at 1.9 eV and 12 at 6.2 eV.", "Light of 589 nm lies above the direct gap, so the index there is the real part of a complex one, which we haven't tested and which can change fast with the wavelength. The mean index doesn't rise from 656 nm to 486, where it is 3.23 and 3.19, so it has no Abbe number.", "Sunlight (AM1.5G) offers 60.8 mA/cm² above the band gap of 0.70 eV, of which a film 500 nm thick on a mirror, with no reflection at its front, absorbs 51.5 by direct transitions. With only the radiative loss of a perfect absorber with that gap, a film's efficiency would be 19.8%. That is as uncertain as the absorption near the edge.", "The shift exceeds the gap that it corrects, so the strength of the absorption near the edge is uncertain.", "Spin–orbit coupling, which is left out, narrows the least direct gap by 0.13 eV, and may move the onsets by as much.", "The remaining notes are on the crystal's structure and ground state.", "Another structure of this formula, one from the Materials Project in space group I-4, lies 12 meV per atom below the crystal."]}, "run_times": {"this_property": ["HSE06 single point with band energies (14 atoms, 48 k-points, bands at 5 k-points): 20 s on 16 vCPUs (AMD EPYC).", "HSE06 single point (14 atoms, 48 k-points): 14 s on 16 vCPUs (AMD EPYC).", "r²SCAN single point with independent-particle optics (14 atoms, 5×5×5 k-mesh, 159 bands, k·p interpolation between the k-points): 2.0 min on 4 vCPUs (Intel Xeon).", "r²SCAN single point with independent-particle optics (14 atoms, 5×5×5 k-mesh, 1 k-point for the optics, 18 empty bands): 38 s on 4 vCPUs (Intel Xeon).", "Together these used 19 vCPU-minutes."]}}